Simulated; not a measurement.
{"formula": "LiPu2Cl8", "space_group": "C2/m", "property": "band gap", "method": {"name": "HSE06, without phonons or spin–orbit coupling", "program": "dft"}, "notes": ["HSE06 exaggerates a metal's splitting of the spins, and can make a half-metal of one that really has no such gap, or no moments.", "The calculation keeps the crystal's symmetry, so it could miss a gap that needs orbitals or charges to order, or atoms to pair.", "The remaining notes are on the crystal's structure and ground state.", "A partly filled 5f shell has several states in r²SCAN, and a calculation can end in one that is up to 0.1 eV per atom above the lowest, with another gap and another ranking of the magnetic orders.", "r²SCAN+rVV10 can give a metal moments that are too large, or that the real one lacks, and can choose the wrong order."], "caution": "Some of these results are doubtful; see the notes after them.", "structure": {"cell": {"a": 18.232, "b": 3.912, "c": 7.468, "beta": 92.44}, "sites": [["Li", "2a", 0, 0, 0], ["Pu", "4i", 0.348, 0, 0.6878], ["Cl", "4i", 0.1008, 0, 0.5176], ["Cl", "4i", 0.1416, 0, 0.0426], ["Cl", "4i", 0.2681, 0, 0.3314], ["Cl", "4i", 0.4906, 0, 0.7804]], "relaxed_in": "r²SCAN+rVV10", "starting_structure": "a calculated one from the Alexandria database"}, "values": {"band_gap_eV": 0.0, "gap_of_one_spin_eV": 4.56}, "ground_state": {"method": "r²SCAN+rVV10", "program": "dft", "energy_above_hull_meV_per_atom": 26, "band_gap_eV": 0.0, "band_gap_with_spin_orbit_eV": 0.0, "magnetic_order": "ferromagnetic", "kind_of_order_is_decided_in_this_method": false}, "notes_on_the_results": {"notes": ["It is a half-metal in HSE06: the minority spin has a gap of 4.56 eV, with the Fermi level about 1.2 eV above the gap's lower edge.", "In r²SCAN+rVV10 it is a half-metal too.", "The remaining notes are on the crystal's structure and ground state.", "The crystal's relaxation moved far from the starting structure.", "The ground state's moments on plutonium are the spins alone, without the orbital moments that spin–orbit coupling brings. The real moments on plutonium, and their order, may be quite different, or they may vanish.", "The magnetic order is undecided, since the lowest states are too close to rank with confidence.", "The ground state's Fermi level lies about 0.2 eV above a gap of about 0.6 eV, with 1 electron between them for every 11 atoms. r²SCAN puts the filled 5f levels of plutonium too high and the empty ones too low, which can close a gap, and then makes its magnetic order unreliable. Such salts are usually insulators, so the real crystal may well have a gap."], "on_the_method": {"known_error": "In our tests HSE06 and r²SCAN disagreed on which magnets are half-metals, as on Co₂MnSi and Co₂FeSi, and we have no test of one spin's gap against measurement."}}, "run_times": {"this_property": ["HSE06 single point with band energies (11 atoms, 80 k-points, bands at 6 k-points, spin-polarised): 19 min on 16 vCPUs (Intel Xeon).", "HSE06 single point with band energies (11 atoms, 80 k-points, bands at 6 k-points, spin-polarised): 21 min on 32 vCPUs (Intel Xeon).", "PBEsol+U single point, 3 runs (11 atoms, 10 k-points, spin-polarised): 11 to 84 s each on 4 vCPUs (Intel Xeon), summing to 1.8 min.", "PBEsol+U search for the lowest filling of the orbitals (11 atoms, 10 k-points, spin-polarised, light settings): 2.9 min on 4 vCPUs (Intel Xeon).", "Together these used 17 vCPU-hours."]}}